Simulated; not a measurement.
{"formula": "Ba2RuF8", "space_group": "C2/m", "property": "a calculation that gave no result", "of": {"calculation": "magnetocrystalline anisotropy", "settings": {"functional": "r2SCAN", "self-consistent": false}}, "method": {"name": "magnetocrystalline anisotropy, for the crystal as relaxed in r²SCAN", "program": "dft"}, "notes": ["The remaining notes are on the crystal's structure and ground state.", "r²SCAN can choose the wrong magnetic order, or give one to a crystal that really has none."], "caution": "The crystal's structure or ground state is in some doubt; see the notes after the results.", "structure": {"cell": {"a": 10.683, "b": 7.989, "c": 4.94, "beta": 110.08}, "sites": [["Ba", "4i", 0.3356, 0, 0.6385], ["Ru", "2a", 0, 0, 0], ["F", "4i", 0.1071, 0, 0.7702], ["F", "4i", 0.4097, 0, 0.1922], ["F", "8j", 0.1191, 0.1691, 0.2455]], "relaxed_in": "r²SCAN", "starting_structure": "a calculated one from the Alexandria database"}, "ground_state": {"method": "r²SCAN", "program": "dft", "energy_above_hull_meV_per_atom": 36, "magnetic_order": "antiferromagnetic", "kind_of_order_is_decided_in_this_method": false}, "notes_on_the_results": {"notes": ["The anisotropy is not settled, since second variation couldn't be solved, and self-consistent runs alone aren't made for an order of so low a symmetry. The finest k-mesh has 45 points, with a smearing of 0.05 eV.", "The remaining notes are on the crystal's structure and ground state.", "The magnetic order is undecided, since the lowest states are too close to rank with confidence.", "The gap depends on the order: in r²SCAN and on the same k-points, another state, with a net moment of 2.0 μB per formula unit, has a gap that is 0.07 eV narrower.", "Without a U, the gap in r²SCAN of a compound with moments on an open d shell can be several times too narrow.", "The ground state leaves out spin–orbit coupling, which is strong on Ru, and can change or remove the moments, and with them the order and any gap."]}, "run_times": {"this_calculation": ["r²SCAN single point with force-theorem magnetic anisotropy, stopped by an error (22 atoms, 45 k-points, spin-polarised): 49 s on 16 vCPUs (AMD EPYC).", "r²SCAN single point (22 atoms, 45 k-points, spin-polarised): 38 s on 16 vCPUs (Intel Xeon).", "pymatgen, Ewald sums of magnetic dipoles: 1 s on 4 vCPUs (AMD EPYC).", "Together these used 23 vCPU-minutes."]}}